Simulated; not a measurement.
{"formula": "GdYCr2O8", "space_group": "I-4m2", "property": "magnetic ground state among collinear orders", "method": {"name": "r²SCAN+U (U = 1 eV on Cr)", "program": "dft", "known_error": "On oxides and halides with a U in our tests, it told rightly whether a magnet has a net moment or is an antiferromagnet in 158 of 184, missed measured ordered moments by 0.3 μB on average, and gave an order to 10 of 11 that really have none. Its competing phases and elements may have used any of our builds. Put on one zero, their energies agreed within 0.13 meV per atom in nine of ten, but about one magnetic run in fifty ended in another state."}, "notes": ["The moments are spins alone, and a site's is that within a sphere whose radius is about 0.4 of its atom's shortest bond.", "A label such as Cr1 counts that element's sites, in the structure's order.", "In our tests on oxides, the gap in r²SCAN with a U missed measured ones by 0.5 eV on average, and was about as often too wide as too narrow."], "caution": "Some of these results are doubtful; see the notes after them.", "values": {"magnetic_order": "ferromagnetic", "kind_of_order_is_decided_in_this_method": true, "net_moment_μB_per_formula_unit": 9.0, "magnetisation_T": 0.65, "site_moments_μB": {"Gd": 6.88, "Cr1": 0.87, "Cr2": 0.74}, "list_of_orders": [{"order": "parallel spins", "energy_meV_per_magnetic_atom": 0}, {"order": "Cr opposed to Gd (spins opposed in none of the Cr1–Cr2 pairs at 3.91 Å, all of the Cr1–Gd pairs at 3.14 Å and all of the Cr2–Gd pairs at 3.91 Å)", "energy_meV_per_magnetic_atom": 2.4}, {"order": "spins opposed in 1/4 of the Cr1–Cr2 pairs at 3.91 Å, half of the Cr1–Gd pairs at 3.14 Å and 3/4 of the Cr2–Gd pairs at 3.91 Å", "energy_meV_per_magnetic_atom": 3.9}, {"order": "spins opposed in all of the Cr1–Cr2 pairs at 3.91 Å, none of the Cr1–Gd pairs at 3.14 Å and all of the Cr2–Gd pairs at 3.91 Å", "energy_meV_per_magnetic_atom": 12.9}]}, "structure": {"cell": {"a": 7.154, "c": 6.272}, "sites": [["Gd", "2a", 0, 0, 0], ["Y", "2c", 0, 0.5, 0.25], ["Cr", "2b", 0, 0, 0.5], ["Cr", "2d", 0, 0.5, 0.75], ["O", "8i", 0.184, 0, 0.6712], ["O", "8i", 0.32, 0, 0.0754]], "relaxed_in": "r²SCAN+U (U = 1 eV on Cr)", "starting_structure": "a guess, made by putting other elements into another crystal's structure, and relaxing or resizing it with learned potentials"}, "ground_state": {"method": "r²SCAN+U", "program": "dft", "energy_above_hull_meV_per_atom": 4}, "notes_on_the_results": {"notes": ["By their coarse meshes of k-points, the list's energies can be several meV off.", "This is the lowest state found from 18 collinear starts. The list's distances and energies, per Gd or Cr atom, are from rougher runs with fewer k-points, on the structure relaxed from parallel spins. With the two compared states relaxed and with the full k-points, the best other state lies 2.3 meV per Gd or Cr atom higher. The list leaves out further states, from +4.2 up.", "The electrons with a U may settle in several states, and this is the lowest that a search found in this cell. A run that starts from free atoms' orbitals, with high parallel spins, ends instead in a metal. That lies 5 meV per atom above the lowest state that a search of the orbitals finds, with both on a starting guess that a learned potential had relaxed and DFT hadn't."]}}